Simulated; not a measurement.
{"material": "amorphous WO₃", "defect": "electrons trapped by the film itself, singly and as a closed-shell pair", "method": "These results are calculated by density functional theory, in the hybrid HSE06 unless a key names another functional. The film is modelled by 6 periodic cells, with no surface, which were chosen from 7 for a low energy and a wide gap. First the learned potential PET-MAD-S 1.6 quenched them from the melt at about 70 K/ps, with springs to keep hot anions from pairing. r²SCAN then aged each by keeping whichever of over 100 local disturbances lowered it, and r²SCAN+rVV10 relaxed it to zero stress. Plain r²SCAN then relaxed its atoms once more. Each site is one cell, with the deepest trap that was found in it at each charge. A pair can lie elsewhere than a single carrier, or switch several bonds, so U needn't be one trap's. Our plane-wave PAW DFT code relaxed each charge at fixed volume and spin, first in r²SCAN (500 eV) from distorted starts and from the neighbouring charges' structures, and then in HSE06 (450 eV) from the best of those, at Γ. Spin–orbit coupling and zero-point motion are left out. Charged cells have Kumagai and Oba's correction, and vertical levels that of Gake et al., both in our own code, with the film's dielectric constants from perturbation theory in r²SCAN, at Γ in one to three of its cells.", "known_error": "In our tests, mostly on vacancies, H and main-group guests in oxides and nitrides, a site's thermodynamic level in HSE06 moved by 0.05 eV in VASP at the same structures (root mean square), by 0.2 in a cell four times as large, and by 0.2 with 60% more starts, which moved a mean of six sites by 0.1. Most hardly moved, and a few by 1 eV or more. Those starts moved HSE06's vertical levels by 0.4 eV, and formation energies in both HSE06 and r²SCAN by 0.2, apart from two sites in Si₃N₄. Where we compared them, HSE06's gaps of such cells lay from about 1.5 eV under measured ones (SiO₂ and AlN) to about 1 over (Nb₂O₅), so whether a level near an edge is in a real film's gap isn't settled.", "check_against_measurements": "In HSE06, eleven vertical levels in amorphous oxides were 0.9 eV from measured absorption, photoemission and detrapping energies (root mean square), which misses our bar of 0.6, though an absorption also has the attraction that these leave out. The error in a change was 1.2 eV, against 2.1 for predicting none. HSE06's thermodynamic levels in two silicate glasses failed against redox potentials in melts: under 80% of pairs were in order, and changes were worse than predicting none. A melt compensates each charge and these cells don't, and the errors follow the defect's charge, by about 1 eV for each unit.", "definitions": "A level is the Fermi level at which two relaxed charges are equal in energy, whatever barrier lies between them. A vertical level keeps the atoms of its first charge, and has no attraction between electron and hole. Each method's edges are its own highest filled and lowest empty levels of the same cell with nothing added. They can be tail states, and they and the film's own traps can lie on the miscoordinated atoms that a fast quench leaves. U is the level at which a charge gains an electron less that at which it loses one. A carrier counts as spread if under about half of it lies in a sphere of 15 atoms' volume. So small a cell can't hold a shallow, hydrogen-like state. A state with no unpaired electron is spin-restricted. Each method has its own state of each charge, which is the lowest that it found, except that one with a spread carrier has to be 0.7 eV lower to count. Charges that weren't tried can be lower, as the film itself can trap further carriers. A bond is any contact within 0.45 Å of the covalent radii's sum that no third atom bridges at over 80°. An atom's spin or share is that in its Voronoi cell.", "charges_tried": ["0", "−1", "−2"], "site": "5 of 6", "the_host_cells_atoms_by_number_of_bonds_in_r2scan": {"O": {"1": 19, "2": 59, "3": 2, "4": 1}, "W": {"4": 2, "5": 11, "6": 14}}, "structure_before_relaxing_made_from_the_r2scan_host": {"lattice_angstrom": [[13.374, -1.443, -0.63], [-1.447, 11.248, -0.849], [-0.595, -0.816, 14.211]], "positions_angstrom": {"O1": [7.93, -0.95, 10.58], "O2": [1.66, 8.28, 4.82], "O3": [2.89, 4.2, 7.18], "O4": [11.06, 7.32, 10.98], "O5": [3.67, 4.47, -1.03], "O6": [5.8, 1.0, 13.65], "O7": [8.21, 0.71, 8.37], "O8": [-0.3, 8.32, -0.33], "O9": [2.09, 5.77, 5.51], "O10": [-0.54, 13.14, 4.36], "O11": [12.19, 4.43, -0.32], "O12": [3.42, 1.21, 6.12], "O13": [3.46, 5.69, 9.43], "O14": [5.84, 3.75, 13.63], "O15": [7.84, 7.04, 8.69], "O16": [6.9, 5.35, 4.56], "O17": [5.08, 8.54, 5.08], "O18": [1.64, 6.69, -0.65], "O19": [-0.4, 6.8, 5.9], "O20": [3.27, 6.13, 12.15], "O21": [5.88, 5.68, 10.24], "O22": [7.92, 1.1, 1.67], "O23": [0.51, 3.39, 12.7], "O24": [0.62, 9.84, 10.34], "O25": [-3.66, 6.85, 10.05], "O26": [6.2, 7.37, 2.68], "O27": [7.21, 4.53, 8.21], "O28": [2.78, 0.08, 9.19], "O29": [3.03, 1.44, 2.77], "O30": [1.18, 8.39, 12.4], "O31": [1.45, 4.8, 10.67], "O32": [3.33, 8.43, 0.15], "O33": [3.04, 2.9, 9.39], "O34": [4.44, 5.93, 4.45], "O35": [-1.07, 6.34, 11.54], "O36": [5.82, 9.74, 0.2], "O37": [1.35, 10.52, 0.43], "O38": [5.23, 7.59, 11.85], "O39": [3.17, 3.33, 4.43], "O40": [10.3, -0.29, 13.79], "O41": [6.89, 9.04, 7.17], "O42": [3.28, 7.71, 6.97], "O43": [6.28, 10.46, 12.46], "O44": [9.88, 5.69, 12.91], "O45": [1.31, 8.28, 1.88], "O46": [0.8, 8.83, 7.28], "O47": [7.24, 1.49, 10.84], "O48": [0.71, 10.76, 3.5], "O49": [3.08, -0.27, 13.44], "O50": [-1.12, 8.32, 9.1], "O51": [8.71, 9.03, 11.07], "O52": [9.65, 8.48, 6.99], "O53": [9.69, 0.83, 11.44], "O54": [10.35, 3.34, 11.51], "O55": [5.14, 7.86, 8.94], "O56": [5.92, 6.74, 6.68], "O57": [3.69, 9.47, 12.51], "O58": [5.3, 1.23, 9.15], "O59": [9.88, 8.29, 13.41], "O60": [4.44, -0.23, 11.14], "O61": [8.25, 2.56, 13.21], "O62": [5.25, 0.45, 1.33], "O63": [0.55, 3.44, 8.47], "O64": [4.39, 2.77, 0.71], "O65": [1.24, 6.07, 7.99], "O66": [1.91, 1.93, 0.27], "O67": [0.2, -0.36, 9.06], "O68": [4.63, 2.32, 11.52], "O69": [2.16, 1.4, 11.48], "O70": [-0.5, 0.79, 12.27], "O71": [8.54, 5.88, 6.47], "O72": [5.73, 7.0, 0.08], "O73": [8.07, 6.54, 11.33], "O74": [2.95, 8.22, 10.38], "O75": [3.34, 9.81, 3.1], "O76": [7.71, 7.84, 4.97], "O77": [8.01, 3.16, 5.9], "O78": [7.95, 3.98, 10.74], "O79": [5.28, 4.11, 6.17], "O80": [11.86, 4.17, 8.28], "O81": [4.6, 10.06, 7.61], "W82": [3.67, 4.66, 5.5], "W83": [8.65, 2.47, 11.57], "W84": [4.74, 2.51, 13.33], "W85": [8.14, 7.74, 6.88], "W86": [-2.12, 6.05, 13.2], "W87": [4.94, 8.34, 6.91], "W88": [11.49, 5.44, 9.33], "W89": [2.47, 1.43, 4.72], "W90": [1.18, 7.13, 6.41], "W91": [7.0, 0.33, 0.49], "W92": [0.9, 1.63, 12.73], "W93": [4.37, 6.98, 10.23], "W94": [9.6, 7.51, 11.92], "W95": [9.35, -0.67, 12.45], "W96": [2.31, 9.73, 11.35], "W97": [3.53, 1.15, 1.07], "W98": [1.75, 9.27, 3.33], "W99": [6.15, 7.06, 4.34], "W100": [7.21, 4.58, 6.31], "W101": [3.75, 1.37, 10.01], "W102": [1.88, 4.44, 8.73], "W103": [7.6, 5.56, 9.77], "W104": [1.95, 4.88, 12.42], "W105": [5.0, 8.32, -0.67], "W106": [-0.01, 9.82, 8.62], "W107": [1.42, 8.78, -0.11], "W108": [7.07, 0.12, 9.47]}}, "gap_in_hse06_ev": 3.59, "gap_in_r2scan_ev": 2.62, "levels": [{"charges": "0/−1", "above_valence_edge_in_hse06_ev": 3.14, "below_conduction_edge_in_hse06_ev": 0.45, "above_valence_edge_in_r2scan_ev": 2.49}, {"charges": "−1/−2", "above_valence_edge_in_hse06_ev": 3.61, "below_conduction_edge_in_hse06_ev": -0.02, "above_valence_edge_in_r2scan_ev": 2.71, "notes_on_hse06": ["Here it lies above the conduction edge, so charge −2 is at best metastable."]}, {"charges": "0/−2", "above_valence_edge_in_hse06_ev": 3.38, "below_conduction_edge_in_hse06_ev": 0.21, "above_valence_edge_in_r2scan_ev": 2.6}], "vertical_levels": [{"from_charge": "−1", "to_charge": "0", "above_valence_edge_in_hse06_ev": 2.38, "below_conduction_edge_in_hse06_ev": 1.21}, {"from_charge": "−2", "to_charge": "−1", "above_valence_edge_in_hse06_ev": 3.14, "below_conduction_edge_in_hse06_ev": 0.45}], "u_by_charge_in_hse06_ev": {"−1": 0.48}, "gained_by_the_glass_itself_in_hse06_ev": 0.13, "states_in_hse06": [{"charge": "0", "unpaired_electrons": 0, "lowest_of_the_charges_tried_at_fermi_levels": "below 3.14 eV", "other_minima": [{"uncorrected_energy_over_this_in_hse06_ev": 0.13, "unpaired_electrons": 0}], "unpaired_electrons_tried_in_either_method": [0], "starts": {"HSE06": 2, "r²SCAN": 2}, "largest_force_ev_per_angstrom": 0.016, "relaxed_positions_of_atoms_that_moved_over_0.15_angstrom": {"O1": [7.81, -0.89, 10.42], "O2": [1.55, 8.19, 4.78], "O3": [3.16, 4.3, 7.27], "O4": [10.67, 8.29, 13.01], "O6": [5.73, 1.02, 13.82], "O7": [8.32, 0.7, 8.23], "O12": [3.29, 1.1, 6.14], "O13": [3.75, 5.67, 9.58], "O14": [5.65, 3.76, 13.79], "O15": [8.16, 7.18, 8.39], "O16": [6.91, 5.35, 4.4], "O17": [5.08, 8.53, 4.9], "O19": [-0.31, 6.65, 6.07], "O20": [3.28, 6.09, 12.34], "O21": [6.3, 6.1, 10.14], "O22": [7.68, 1.1, 1.97], "O25": [-3.47, 6.7, 9.58], "O26": [6.04, 7.28, 2.54], "O27": [7.34, 4.71, 8.05], "O29": [2.85, 1.4, 2.75], "O35": [-1.28, 6.52, 11.55], "O40": [10.38, 0.01, 14.15], "O41": [6.95, 9.09, 6.92], "O42": [3.35, 7.77, 6.83], "O43": [6.28, 10.68, 12.75], "O44": [9.81, 5.71, 13.12], "O47": [7.29, 1.64, 10.58], "O50": [-0.93, 8.13, 9.07], "O51": [8.52, 9.17, 11.55], "O52": [9.69, 8.66, 6.47], "O53": [9.54, 0.91, 11.67], "O55": [5.18, 7.97, 8.77], "O56": [5.99, 6.8, 6.5], "O59": [8.07, 7.75, 13.87], "O61": [7.97, 2.82, 13.0], "O62": [5.1, 0.44, 1.4], "O63": [0.79, 3.5, 8.35], "O64": [4.22, 2.73, 0.74], "O65": [1.49, 6.13, 8.07], "O67": [0.18, -0.57, 9.12], "O70": [-0.6, 0.86, 12.18], "O71": [8.63, 5.98, 6.18], "O73": [8.82, 6.67, 10.91], "O76": [7.68, 7.87, 4.68], "O77": [8.16, 3.25, 5.8], "O78": [8.08, 4.14, 10.54], "O79": [5.42, 4.09, 6.06], "O80": [12.2, 3.84, 8.35], "O81": [4.68, 10.13, 7.35], "W83": [8.56, 2.62, 11.45], "W85": [8.22, 7.86, 6.54], "W87": [5.0, 8.4, 6.73], "W88": [11.65, 5.22, 9.15], "W91": [6.88, 0.35, 0.71], "W93": [4.56, 7.1, 10.15], "W94": [9.17, 7.59, 12.59], "W95": [9.39, -0.45, 12.88], "W97": [3.37, 1.12, 1.06], "W99": [6.12, 7.02, 4.19], "W100": [7.33, 4.66, 6.16], "W102": [2.07, 4.49, 8.77], "W103": [7.94, 5.78, 9.53], "W108": [7.11, 0.18, 9.28]}}, {"charge": "−1", "unpaired_electrons": 1, "carriers": "bound", "lowest_of_the_charges_tried_at_fermi_levels": "above 3.14 eV", "correction_included_in_hse06_ev": -0.01, "atoms_with_most_spin": [{"atom": "W97", "spin": 0.49, "bonds": "O at 1.79, O at 1.92, O at 1.94, O at 1.97, O at 1.98, O at 2.00 Å"}, {"atom": "W91", "spin": 0.11, "bonds": "O at 1.68, O at 1.86, O at 1.91, O at 1.96, O at 2.00, O at 2.33 Å"}, {"atom": "W107", "spin": 0.11, "bonds": "O at 1.78, O at 1.81, O at 1.82, O at 1.95, O at 2.06, O at 2.10 Å"}], "other_minima": [{"uncorrected_energy_over_this_in_hse06_ev": 0.28, "unpaired_electrons": 1}], "unpaired_electrons_tried_in_either_method": [1], "starts": {"HSE06": 7, "r²SCAN": 8}, "largest_force_ev_per_angstrom": 0.025, "relaxed_positions_of_atoms_that_moved_over_0.15_angstrom": {"O1": [7.83, -0.87, 10.37], "O3": [3.19, 4.31, 7.28], "O4": [10.7, 8.26, 12.98], "O7": [8.29, 0.72, 8.17], "O12": [3.31, 1.08, 6.13], "O13": [3.77, 5.66, 9.58], "O14": [5.66, 3.7, 13.96], "O15": [8.17, 7.2, 8.34], "O16": [6.89, 5.38, 4.37], "O17": [5.05, 8.55, 4.91], "O19": [-0.32, 6.67, 6.08], "O21": [6.31, 6.1, 10.08], "O22": [7.72, 1.05, 2.0], "O25": [-3.45, 6.74, 9.57], "O26": [5.98, 7.31, 2.52], "O27": [7.37, 4.72, 7.99], "O29": [2.85, 1.4, 2.78], "O35": [-1.26, 6.52, 11.55], "O40": [10.4, 0.03, 14.2], "O41": [6.94, 9.1, 6.89], "O42": [3.35, 7.76, 6.83], "O43": [6.32, 10.66, 12.77], "O44": [9.79, 5.71, 13.08], "O47": [7.32, 1.67, 10.54], "O50": [-0.88, 8.1, 9.06], "O51": [8.54, 9.18, 11.56], "O52": [9.68, 8.69, 6.41], "O53": [9.53, 0.93, 11.71], "O55": [5.19, 7.98, 8.76], "O56": [6.0, 6.81, 6.48], "O59": [8.11, 7.77, 13.88], "O61": [7.97, 2.9, 12.97], "O63": [0.81, 3.5, 8.33], "O64": [4.21, 2.75, 0.69], "O65": [1.49, 6.13, 8.07], "O66": [1.78, 1.86, 0.16], "O67": [0.17, -0.61, 9.13], "O70": [-0.64, 0.92, 12.17], "O71": [8.64, 6.01, 6.12], "O73": [8.8, 6.69, 10.89], "O76": [7.65, 7.9, 4.64], "O77": [8.17, 3.28, 5.74], "O78": [8.11, 4.15, 10.48], "O79": [5.43, 4.1, 6.03], "O80": [12.2, 3.82, 8.35], "O81": [4.67, 10.14, 7.34], "W83": [8.59, 2.65, 11.43], "W84": [4.69, 2.42, 13.49], "W85": [8.22, 7.88, 6.51], "W87": [4.99, 8.41, 6.74], "W88": [11.68, 5.21, 9.15], "W91": [6.88, 0.33, 0.75], "W93": [4.55, 7.12, 10.14], "W94": [9.19, 7.6, 12.57], "W95": [9.41, -0.43, 12.92], "W97": [3.35, 1.06, 1.09], "W99": [6.09, 7.04, 4.17], "W100": [7.34, 4.68, 6.12], "W102": [2.07, 4.49, 8.78], "W103": [7.95, 5.8, 9.5], "W108": [7.1, 0.21, 9.25]}}, {"charge": "−2", "unpaired_electrons": 0, "carriers": "bound", "correction_included_in_hse06_ev": 0.0, "trapped_pairs": [{"what": "a pair of electrons", "mainly_on": [{"atom": "W97", "share": 0.2, "bonds": "O at 1.81, O at 1.88, O at 1.89, O at 1.98, O at 1.99, O at 2.02 Å"}, {"atom": "W107", "share": 0.18, "bonds": "O at 1.78, O at 1.87, O at 1.89, O at 1.93, O at 2.06, O at 2.07 Å"}, {"atom": "W91", "share": 0.11, "bonds": "O at 1.68, O at 1.88, O at 1.88, O at 1.99, O at 2.01, O at 2.39 Å"}]}], "unpaired_electrons_tried_in_either_method": [0], "starts": {"HSE06": 1, "r²SCAN": 13}, "largest_force_ev_per_angstrom": 0.024, "relaxed_positions_of_atoms_that_moved_over_0.15_angstrom": {"O1": [7.84, -0.85, 10.29], "O2": [1.52, 8.2, 4.79], "O3": [3.16, 4.31, 7.28], "O4": [10.74, 8.24, 12.9], "O7": [8.25, 0.73, 8.07], "O11": [11.97, 4.43, -0.26], "O12": [3.28, 1.09, 6.11], "O13": [3.73, 5.64, 9.57], "O14": [5.65, 3.64, 14.05], "O15": [8.15, 7.21, 8.31], "O16": [6.84, 5.4, 4.34], "O17": [5.0, 8.56, 4.91], "O19": [-0.35, 6.68, 6.09], "O21": [6.26, 6.07, 10.01], "O22": [7.71, 1.0, 2.06], "O25": [-3.46, 6.79, 9.59], "O26": [5.9, 7.34, 2.52], "O27": [7.37, 4.72, 7.95], "O29": [2.85, 1.4, 2.79], "O35": [-1.27, 6.52, 11.55], "O40": [10.45, 0.07, 14.22], "O41": [6.91, 9.11, 6.87], "O43": [6.36, 10.67, 12.81], "O44": [9.72, 5.73, 13.03], "O47": [7.35, 1.7, 10.47], "O48": [0.55, 10.71, 3.5], "O50": [-0.87, 8.08, 9.06], "O51": [8.56, 9.22, 11.56], "O52": [9.64, 8.71, 6.38], "O53": [9.5, 0.94, 11.73], "O55": [5.16, 7.99, 8.75], "O56": [5.98, 6.82, 6.46], "O59": [8.17, 7.84, 13.91], "O61": [7.95, 2.93, 12.94], "O63": [0.78, 3.49, 8.35], "O64": [4.17, 2.72, 0.67], "O65": [1.46, 6.12, 8.08], "O66": [1.76, 1.8, 0.17], "O67": [0.13, -0.63, 9.15], "O68": [4.6, 2.19, 11.63], "O70": [-0.66, 0.93, 12.18], "O71": [8.61, 6.02, 6.07], "O73": [8.7, 6.75, 10.87], "O75": [3.18, 9.8, 3.15], "O76": [7.6, 7.92, 4.62], "O77": [8.14, 3.29, 5.68], "O78": [8.09, 4.18, 10.46], "O79": [5.39, 4.11, 6.02], "O80": [12.15, 3.81, 8.36], "O81": [4.63, 10.15, 7.32], "W83": [8.6, 2.68, 11.42], "W84": [4.7, 2.38, 13.53], "W85": [8.18, 7.88, 6.49], "W86": [-2.21, 6.15, 13.32], "W87": [4.96, 8.42, 6.75], "W88": [11.66, 5.21, 9.16], "W91": [6.89, 0.29, 0.78], "W93": [4.49, 7.12, 10.13], "W94": [9.19, 7.61, 12.56], "W95": [9.44, -0.4, 12.96], "W97": [3.35, 0.97, 1.11], "W99": [6.03, 7.07, 4.16], "W100": [7.31, 4.7, 6.09], "W102": [2.05, 4.48, 8.79], "W103": [7.92, 5.81, 9.49], "W107": [1.47, 8.63, -0.12], "W108": [7.1, 0.24, 9.21]}}]}